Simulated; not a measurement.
{"formula": "AgScP2Se6", "space_group": "P-31c", "property": "point defect", "of": {"defect": "S on Se's site"}, "method": {"name": "DD-RSH-CAM supercell at one k-point, with the atoms held where r²SCAN+rVV10 left them after a search in PBEsol, and corrected for its size", "program": "VASP 6.6.1, with our DFT code for the band gap and the permittivities, and pydefect 0.10.1 for the correction", "known_error": "This sort of defect wasn't checked systematically, but donors' levels deeper than 0.1 eV were 0.4 eV from measured ones on average, and anion vacancies' 0.2 eV."}, "notes": ["Charges from +2 to −2 were calculated, in a supercell of 60 atoms whose images lie 11.2 Å apart. There, at one mean-value k-point, away from Γ, VASP relaxed 17 defect structures with PBEsol, and then, with r²SCAN+rVV10, the best at each charge that the defect held. A relaxation stops, often at its first step in the second functional, once it is predicted to gain under 4 meV more in the first or 8 meV in the second, and that gain is counted. One that runs out of steps may have up to 50 meV left. The size correction (after Kumagai and Oba) uses a static permittivity of 6.2 to 14.7 by axis.", "An electron that might trap itself beside it wasn't sought. Only the nearest neighbours are listed, so longer bonds may be left out.", "The remaining notes are on the crystal's structure and ground state.", "r²SCAN+rVV10 puts Cu's and Ag's filled d levels too high, so such a compound's gap is typically 0.6 to 1.1 eV too narrow, and can close."], "caution": "Some of these results are doubtful; see the notes after them.", "values": {"host_band_gap_eV": 2.73, "stable_charges": null, "transition_levels": [{"charges": "0/-2", "above_valence_band_eV": null, "below_conduction_band_eV": null}]}, "structure": {"cell": {"a": 6.465, "c": 13.42}, "sites": [["Ag", "2c", "1/3", "2/3", 0.25], ["Sc", "2a", 0, 0, 0.25], ["P", "4f", "1/3", "2/3", 0.6668], ["Se", "12i", 0.0212, 0.3308, 0.6194]], "relaxed_in": "r²SCAN+rVV10", "starting_structure": "a calculated one from the Materials Project"}, "ground_state": {"method": "r²SCAN+rVV10", "program": "our DFT code", "energy_above_hull_meV_per_atom": 0, "magnetic_order": "none"}, "notes_on_the_results": {"notes": ["VASP then ran DD-RSH-CAM on two of the defect's structures and on the perfect cell, with the atoms held. Those are the states that were stable in r²SCAN or might become so, and the hybrid hasn't tested any other charge. The valence-band top is the perfect cell's highest level, moved by r²SCAN's step from its k-point to the true top, and the gap of 2.7 eV is DD-RSH-CAM's by our DFT code. DD-RSH-CAM's share of exact exchange falls from 100% at short range to 13% at long range, which is the inverse of the crystal's electronic permittivity, and is half way between at 0.4 Å.", "The study in r²SCAN has these doubts. At a charge of −2, but for the move of the conduction-band bottom to HSE06's, electrons are bound hardly more deeply than in the perfect crystal, if at all, and may lie on the host. So that charge isn't counted. Whether a charge more negative than 0 is stable isn't known, since that turns on an energy that this method can't give. The hybrid ran only on its structures, so a level beside a charge of −2 isn't settled here either.", "As the Fermi level rises through the gap, the defect's charge seems to go from 0 to −2. (0/−2) isn't settled: at a charge of −1, no state was found that holds its hole, but with a calculated band mass of 1.1 free-electron masses that would be bound too tightly for a hydrogen-like model. Whatever that state's energy, the charges 0 and −2 cross 2.72 eV above the valence-band top and 0.01 eV below the conduction-band bottom. The charge of 0 may not be stable at all, since the state at a charge of −1 may lie lower. No positive state was found to be stable in the gap.", "Counting from the valence-band top, the study from r²SCAN+rVV10's energies, in HSE06's gap of 2.4 eV, has (0/−2) unsettled at 2.26 eV. Not all of that study's levels are settled.", "At a charge of 0, it has 1 P at 2.03 Å, where Se had 1 P at 2.19 Å. At a charge of −2, it has 1 P at 2.23 Å, 1 Sc at 2.47 Å and 1 Ag at 2.56 Å, where Se had 1 P at 2.19 Å, and lies 0.9 Å off the site, and 2 Ag atoms have moved 0.7 to 0.8 Å off their sites."]}, "run_times": {"this_property": ["Our DFT code, r²SCAN DFPT permittivity and Born charges with their ground state (20 atoms, 48 k-points, further k-points of its own for the field's response): 80 s on 16 vCPUs (AMD EPYC).", "Our DFT code, RPA@r²SCAN dielectric matrix at one q-point with its ground state (20 atoms, 4 k-points, 2,026 empty bands, 150 eV screening cutoff): 95 s on 16 vCPUs (AMD EPYC).", "Our DFT code, DD-RSH-CAM single point (20 atoms, 32 k-points): 2.4 min on 16 vCPUs (AMD EPYC).", "Our DFT code, DD-RSH-CAM's screened stand-in single point with band energies (20 atoms, 32 k-points, bands at 3 k-points): 3.6 min on 16 vCPUs (AMD EPYC).", "Our DFT code, r²SCAN single point, 2 runs (20 atoms): 22 s (32 k-points) and 36 s (108 k-points) on 4 vCPUs (AMD EPYC).", "Our DFT code, r²SCAN single point with band energies, 3 runs (20 atoms, 32 k-points): from 12 s (bands at 40 k-points) to 18 s (bands at 45 k-points) on 16 vCPUs (AMD EPYC), summing to 43 s.", "Our DFT code, r²SCAN single point with band energies (20 atoms, 48 k-points, bands at 4 k-points): 37 s on 4 vCPUs (AMD EPYC).", "Our DFT code, HSE06 single point with band energies (20 atoms, 32 k-points, bands at 3 k-points): 3.2 min on 16 vCPUs (AMD EPYC).", "Our DFT code, r²SCAN DFPT Γ-point phonons, permittivity and Born charges with their ground state (20 atoms, 48 k-points, further k-points of its own for the field's response): 2.1 min on 16 vCPUs (AMD EPYC).", "pydefect, finite-size charge corrections, 15 runs: 2 to 3 s each on 4 vCPUs, summing to 35 s.", "Its runs, timed or not, include those on the perfect crystal, and the semilocal search for the defect's structures."]}}